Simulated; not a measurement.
{"formula": "Na(NH3)2NH2", "space_group": "C222_1", "property": "spin–orbit splittings at the band edges", "method": {"name": "r²SCAN with spin–orbit coupling", "program": "dft", "known_error": "In our tests on 11 semiconductors with no atom heavier than tellurium, r²SCAN's split-off energies were typically 5% under the measured ones (in Carrier and Wei, arXiv:cond-mat/0403409), while its gaps are usually too narrow, and its spin splittings have had only one test against measurement (Sakano et al., arXiv:1205.3005)."}, "notes": ["The bands, and so the gap, were made self-consistent with spin–orbit coupling, with no atom moved.", "Coordinates of k are in the reciprocal axes of the conventional cell.", "The remaining notes are on the crystal's structure and ground state.", "The gap in r²SCAN+rVV10 is typically 20 to 30% too narrow, by our tests."], "values": {"r²SCAN_gap_without_the_coupling_eV": 3.1, "r²SCAN_gap_with_the_coupling_eV": 3.1, "valence_top_at": "near k = (0.5, 0, 0)", "conduction_bottom_at": "Γ", "valence_spin_splitting_meV": 0, "conduction_spin_splitting_meV": 0, "conduction_spin_splitting_coefficient_α_eV_Å": "under 0.05"}, "structure": {"cell": {"a": 6.42, "b": 10.001, "c": 5.831}, "sites": [["Na", "4b", 0, 0.0694, 0.25], ["N", "4a", 0.718, 0, 0], ["N", "8c", 0.2276, 0.1716, 0.9559], ["H", "8c", 0.1229, 0.3506, 0.5012], ["H", "8c", 0.1177, 0.4924, 0.8646], ["H", "8c", 0.2213, 0.1475, 0.7856], ["H", "8c", 0.2176, 0.2741, 0.9652]], "relaxed_in": "r²SCAN+rVV10", "starting_structure": "a guess, made by putting other elements into another crystal's structure, and relaxing or resizing it with learned potentials"}, "ground_state": {"method": "r²SCAN+rVV10", "program": "dft", "energy_above_hull_meV_per_atom": 1, "magnetic_order": "none"}, "notes_on_the_results": {"notes": ["Without the coupling, neither edge is a threefold level that lies clear of the other bands, so no split-off energy is given.", "Spins at the valence edge: the band's two branches lie within 1 meV of each other. The edge is a valley away from the k-points at which time reversal makes them meet, so it has no linear coefficient.", "Spins at the conduction edge: the band's two branches lie within 1 meV of each other. Near Γ they have no splitting that is linear in k, or one with a coefficient under 0.05 eV Å."]}, "run_times": {"this_property": ["r²SCAN single point, 2 runs (24 atoms): 6 s (48 k-points) and 15 s (192 k-points) on 4 vCPUs (Intel Xeon).", "r²SCAN single point with band energies (24 atoms, 48 k-points, bands at 59 k-points): 6 s on 16 vCPUs (Intel Xeon).", "r²SCAN single point with band energies (24 atoms, 48 k-points, bands at 12 k-points): 8 s on 4 vCPUs (Intel Xeon).", "r²SCAN+SOC single point with band energies (24 atoms, 48 k-points, with a search for the band edges over many further k-points): 25 s on 16 vCPUs (Intel Xeon).", "Together these used 10 vCPU-minutes."]}}